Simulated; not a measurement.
{"material": "amorphous Zn₇₉In₂₁ oxide", "nominal_atomic_percent": {"In": 9.98, "O": 52.49, "Zn": 37.53}, "how_its_cells_were_made": "The learned potential PET-MAD-S 1.6 cooled 6 melts of about 100 atoms (starting temperature 2800 to 3200 K) at 61 to 180 K/ps, with its pressure corrected to DFT's, to 45% of their starting temperature, and then to 300 K in a few ps. VASP, in r²SCAN+rVV10 without spin, then relaxed each glass's atoms and volume at 0 K. Springs kept the hot anions from pairing. So fast a quench leaves more disorder than a real glass has, and the composition may really crystallise or unmix.", "cell": "Number 4 of 6. One cell's values scatter about the glass's.", "atoms_in_the_cell": {"In": 10, "O": 53, "Zn": 38}, "structure": {"method": "A learned potential's quench, last relaxed in r²SCAN+rVV10 by our DFT code.", "cubic_cell_side_angstrom": 10.754, "positions_angstrom": {"In": [[0.4, 2.35, 0.45], [1.54, 7.27, 5.0], [4.74, 1.58, 10.28], [0.81, 10.41, 3.08], [7.18, 9.85, 10.02], [6.51, 3.6, 4.73], [8.36, 2.97, 9.83], [1.29, 2.54, 5.32], [4.78, 7.77, 10.39], [2.01, 9.93, 0.03]], "O": [[7.31, 8.5, 4.68], [0.3, 1.06, 6.63], [9.26, 9.57, 7.13], [1.81, 6.65, 3.0], [1.64, 6.55, 6.94], [4.53, 3.64, 10.07], [9.67, 0.03, 4.03], [4.64, 10.14, 4.36], [10.57, 3.97, 6.71], [0.48, 0.27, 1.05], [0.64, 1.45, 9.29], [1.16, 9.24, 8.85], [4.61, 1.8, 1.8], [3.3, 0.29, 9.59], [10.32, 3.9, 9.77], [2.19, 1.08, 3.99], [10.05, 7.13, 0.36], [7.09, 4.54, 9.14], [5.06, 7.86, 2.47], [10.33, 8.74, 2.57], [5.31, 9.79, 0.18], [1.27, 9.31, 4.99], [6.84, 1.41, 10.54], [9.6, 6.65, 8.44], [2.64, 9.72, 2.14], [9.13, 2.51, 0.99], [6.41, 10.11, 7.98], [10.15, 2.81, 4.41], [2.44, 4.03, 4.25], [5.07, 4.7, 3.6], [6.88, 7.13, 6.94], [10.15, 6.62, 5.15], [5.33, 2.03, 8.06], [4.11, 8.03, 8.38], [9.22, 9.91, 9.81], [1.93, 5.56, 9.37], [7.28, 5.44, 1.36], [10.23, 5.07, 2.62], [6.95, 0.15, 2.95], [7.49, 1.73, 5.58], [7.96, 4.91, 5.22], [3.89, 7.22, 5.23], [4.51, 5.93, 0.62], [4.48, 5.05, 6.95], [8.59, 1.88, 8.1], [7.88, 8.91, 1.36], [7.46, 2.92, 2.99], [4.85, 2.29, 4.91], [2.71, 7.96, 0.09], [2.37, 3.04, 7.14], [6.87, 7.58, 9.89], [3.31, 0.18, 6.92], [1.94, 3.57, 1.2]], "Zn": [[3.82, 5.26, 4.99], [10.73, 5.78, 9.94], [5.6, 6.01, 2.34], [9.81, 4.73, 4.54], [8.75, 1.64, 3.69], [0.61, 3.11, 8.26], [6.73, 1.65, 1.72], [7.46, 9.0, 6.72], [6.05, 0.68, 4.61], [8.47, 9.38, 3.3], [10.66, 6.91, 2.23], [4.93, 6.99, 6.96], [1.41, 4.66, 2.7], [4.42, 9.97, 8.18], [2.59, 4.93, 7.59], [9.83, 9.33, 0.79], [6.06, 9.46, 1.98], [10.49, 5.87, 6.96], [8.07, 6.8, 5.31], [2.18, 7.52, 8.76], [8.65, 4.15, 1.99], [5.39, 3.95, 8.24], [5.99, 4.78, 0.02], [1.76, 0.38, 8.06], [9.31, 2.47, 6.32], [9.86, 0.43, 8.43], [3.81, 0.33, 2.76], [6.91, 1.18, 7.41], [2.91, 10.3, 5.2], [3.07, 7.79, 2.06], [3.01, 4.72, 0.02], [7.66, 6.36, 8.53], [10.4, 10.18, 5.75], [5.31, 8.29, 4.4], [3.87, 3.01, 3.21], [10.09, 8.5, 8.61], [8.09, 7.07, 0.63], [3.99, 2.02, 6.67]]}}, "density": {"method": "The volume that VASP's r²SCAN+rVV10 gave after the learned potential's quench.", "known_error": "It was 4% from the measured density (root mean square) in 45 oxide glasses and dense films.", "g_per_cm3": 5.98}, "thermal_conductivity": {"method": "Calculated by the harmonic theory of Allen and Feldman, in r²SCAN+rVV10 without spin, by our plane-wave PAW DFT code. That relaxed the cell's atoms again at its volume, to 0.003 eV/Å, and found its force constants by perturbation theory, at 500 eV and Γ. They were interpolated to 4×4×4 wavevectors, with the long-ranged forces of the Born charges. A mode's diffusivity sums its couplings to the others by the heat flux, and we gave that sum's delta function a Gaussian's standard deviation of 0.93 meV, which is four spacings of the lower half of the modes. The modes have Bose–Einstein statistics, and the structure is frozen at every temperature. Anharmonicity, the long free paths of sound waves, any electrons' heat and a film's interfaces are left out.", "known_error": "It usually reads low, and it failed its check on films. For about 55 bulk oxide glasses at room temperature, it gave a median 0.8 of the measured value, and 0.65 to 1.1 for eight in ten. About a quarter of those were measured as diffusivities, which we multiplied by our own heat capacities. For 19 oxide and nitride films the median was 0.8 too, but that range was 0.5 to 1.6, and it predicted the changes between one laboratory's films no better than assuming none. In–Zn and In–Ga–Zn oxides read 0.45 to 0.75, and no oxide of Hf or Zr could be checked. Other temperatures are nearly unchecked, and the cold values can be much lower still, as Si₃N₄'s was at 100 K.", "at_300_k_w_per_m_k": 0.804, "along_x_y_and_z_at_300_k_w_per_m_k": [0.826, 0.818, 0.77], "by_temperature_w_per_m_k": {"100 K": 0.481, "150 K": 0.616, "200 K": 0.705, "250 K": 0.765, "300 K": 0.804, "400 K": 0.851, "500 K": 0.876, "600 K": 0.89}}, "dielectric_response": {"method": "Perturbation theory in r²SCAN+rVV10 by our DFT code, on a shifted 2×2×2 mesh, with the ions' part from the harmonic modes at Γ. One soft mode can dominate that part in a cell.", "known_error": "These weren't themselves checked against measurements. In 356 oxide cells both constants were a median 2% above those of a method in VASP, whose static constant erred by about 25% against measured oxides. That one was 1.6 to 1.8 times too high for five of nine films with much La or Zr, and only 0.4 to 0.6 of the four highest measured constants, those of Nb₂O₅, SrTa₂O₆, LaLuO₃ and a bismuth borate.", "electronic_dielectric_constant": 4.53, "static_dielectric_constant": 12.5, "mean_born_charges_e": {"In": 3.16, "O": -2.11, "Zn": 2.11}}, "notes_on_the_results": {"remarks": ["1 of the 6 melts showed Bragg peaks at first, and ended amorphous only when cooled again, faster."]}, "run_times": ["r²SCAN+rVV10 relaxation, perturbation theory with a field and Allen–Feldman sums in our DFT code (101 atoms): 718 s on 16 vCPUs (AMD EPYC)."]}